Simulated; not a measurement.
{"formula": "Zn2RhF8", "space_group": "C2/m", "property": "band gap", "method": {"name": "HSE06, without phonons or spin–orbit coupling", "program": "dft", "known_error": "In our one test on a magnet of a 4d or 5d metal HSE06's gap was about 2 eV wider than the measured one, and in 44 magnetic insulators of 3d metals it missed by 0.7 eV on average."}, "notes": ["An atomic sphere holds only a third to three quarters of a 4d or 5d ion's spin.", "Coordinates of k are in the reciprocal axes of the conventional cell.", "The remaining notes are on the crystal's structure and ground state.", "r²SCAN can choose the wrong magnetic order, or give one to a crystal that really has none."], "caution": "The crystal's structure or ground state is in some doubt; see the notes after the results.", "structure": {"cell": {"a": 9.241, "b": 6.808, "c": 4.186, "beta": 91.65}, "sites": [["Zn", "4i", 0.3786, 0, 0.2384], ["Rh", "2a", 0, 0, 0], ["F", "4i", 0.1723, 0, 0.281], ["F", "4i", 0.4051, 0, 0.7411], ["F", "8j", 0.0998, 0.2, 0.7765]], "relaxed_in": "r²SCAN", "starting_structure": "a calculated one from the Alexandria database"}, "values": {"band_gap_eV": 2.19, "gap_type": "direct", "valence_top_at": "zone-boundary point k = (1, 0, 0)", "conduction_bottom_at": "zone-boundary point k = (1, 0, 0)", "least_direct_gap_eV": 2.19, "sizes_of_the_largest_moments_within_atomic_spheres_μB": {"Rh": 0.61}}, "ground_state": {"method": "r²SCAN", "program": "dft", "energy_above_hull_meV_per_atom": 55, "band_gap_eV": 0.41, "magnetic_order": "ferromagnetic", "kind_of_order_is_decided_in_this_method": false}, "notes_on_the_results": {"notes": ["Both edges belong to the minority spin.", "The remaining notes are on the crystal's structure and ground state.", "The magnetic order is undecided, since the lowest states are too close to rank with confidence.", "The gap depends on the order: in r²SCAN and on the same k-points, another state, with opposed spins and no net moment, has a gap that is 0.06 eV wider.", "The ground state leaves out spin–orbit coupling, which is strong on Rh, and can change or remove the moments, and with them the order and any gap."]}, "run_times": {"this_property": ["HSE06 single point with band energies (11 atoms, 48 k-points, bands at 6 k-points, spin-polarised): 33 s on 16 vCPUs (AMD EPYC)."]}}